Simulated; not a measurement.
{"formula": "Ca4GdO(BO3)3", "space_group": "Cm", "property": "the elastic constants, and the bulk, shear and Young's moduli", "method": {"name": "small strains, starting from the crystal as relaxed in PBE", "program": "our DFT code", "run_in": "PBE", "as_run": ["Our DFT code strained the relaxed crystal, in PBE."], "in_general": "The cell is strained slightly along each independent direction, its atoms are relaxed, and the elastic constants are read from the stresses, in the ground state's own method and magnetic order. The moduli are Hill's means for a dense polycrystal at 0 K. They say how a perfect crystal gives at first, and nothing of when it yields or breaks. Our DFT code, VASP or ABINIT gives the forces and stresses, and our own scripts fit the constants to them. Outside our DFT code they also relax the atoms, and they correct VASP's stress for its cutoff."}, "notes": ["Our DFT code strained the relaxed crystal, in PBE."], "values": {"bulk_modulus_in_GPa": 96, "shear_modulus_in_GPa": 42, "Young's_modulus_in_GPa": 110}, "structure": {"cell": {"a": 8.141, "b": 16.159, "c": 3.58, "beta": 101.3}, "sites": [["Ca", "4b", 0, 0.1129, 0], ["Ca", "4b", 0.1219, 0.3183, 0.3316], ["Gd", "2a", 0.3592, 0, 0.6756], ["B", "2a", 0.7338, 0, 0.3742], ["B", "4b", 0.3071, 0.1951, 0.7531], ["O", "2a", 0.1866, 0, 0.0949], ["O", "2a", 0.5595, 0, 0.2813], ["O", "4b", 0.1499, 0.1724, 0.5556], ["O", "4b", 0.3195, 0.4255, 0.4204], ["O", "4b", 0.325, 0.27, 0.9431], ["O", "4b", 0.4447, 0.1433, 0.7558]], "relaxed_in": "PBE", "starting_structure": "a measured one from the Crystallography Open Database"}, "notes_on_the_results": {"notes": ["Elastic constants in GPa (atoms relaxed under strains of about 1%, x along a and y in the plane of a and b, averaged over magnetic domains): C₁₁ = 158, C₁₂ = 61.2, C₁₃ = 73.0, C₂₂ = 163, C₂₃ = 62.7, C₃₃ = 153, C₄₄ = 29.9, C₅₅ = 42.0, C₆₆ = 49.1, C₁₅ = 3.1, C₂₅ = 0.8, C₃₅ = 4.0, C₄₆ = 4.5.", "A polycrystal, by Hill's mean: bulk modulus 96.4 GPa, shear modulus 41.8 GPa, Young's modulus 110 GPa, Poisson's ratio 0.31."]}, "run_times": {"this_calculation": ["Our DFT code, PBE relaxation in a fixed cell for the elastic constants, 13 runs (36 atoms, 45 k-points, spin-polarised): from 67 s (5 steps) to 3.7 min (7 steps) on 16 vCPUs, summing to 28 min."]}}